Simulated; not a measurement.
{"formula": "Ca(NH2)2", "space_group": "P2_1/c", "property": "phonon spectrum", "method": {"name": "harmonic phonons by finite displacements in r²SCAN", "program": "The DFT code for the forces and phonopy 4.13 for the interpolation, with our own scripts for the force constants and sums", "known_error": "In our tests of r²SCAN on insulators without moments, the highest optical frequency at Γ, without any longitudinal shift, was typically 1.3% from the measured one (91 crystals) and the entropy at 298 K 1.2% (62), with nine in ten within about 6 and 4%, but one soft polar mode was 30% too low."}, "notes": ["The force constants are from frozen waves at 8 distinct wavevectors, on a superlattice that is at least 12 Å across.", "The LO–TO splitting is from Born charges and ε∞ found by perturbation theory with r²SCAN.", "The sums over the modes are given whether or not the crystal survives to each temperature, and leave out anharmonicity and thermal expansion.", "An instability between the calculated wavevectors could be missed, as could a weak one to a uniform strain.", "The Debye temperature is that of a Debye spectrum with the same mean frequency, and can lie far from the usual one, which rests on the sound waves.", "The dispersion's lines are in the reciprocal axes of the conventional cell, and run from Γ up to the wave that doubles the primitive cell. A point with * is interpolated, which is least sure for the lowest branches, and can make a real mode imaginary. At ζ = 0 the longitudinal modes have their shift for that direction.", "Wavevectors q are in the reciprocal axes of the conventional cell.", "The remaining notes are on the crystal's structure and ground state.", "The gap in r²SCAN is typically 20 to 30% too narrow, by our tests."], "caution": "Some of these results are doubtful; see the notes after them.", "structure": {"cell": {"a": 6.344, "b": 7.196, "c": 6.263, "beta": 110.01}, "sites": [["Ca", "4e", 0.2501, 0.122, 0.0024], ["N", "4e", 0.0045, 0.643, 0.2778], ["N", "4e", 0.4729, 0.1144, 0.7512], ["H", "4e", 0.0396, 0.5922, 0.1415], ["H", "4e", 0.1266, 0.7407, 0.3429], ["H", "4e", 0.3909, 0.6838, 0.7603], ["H", "4e", 0.4279, 0.0275, 0.6139]], "relaxed_in": "r²SCAN", "starting_structure": "a calculated one from the Materials Project"}, "values": {"has_imaginary_modes": null, "highest_frequency_cm-1": 3489, "optical_frequencies_at_gamma_cm-1": [57, 106, 129, 131, 134, 142, 142, 144, 176, 180, 185, 191, 194, 202, 202, 204, 245, 256, 258, 266, 274, 283, 285, 287, 290, 293, 294, 299, 299, 300, 300, 319, 324, 327, 333, 335, 348, 362, 363, 403, 412, 438, 456, 491, 493, 499, 534, 565, 565, 570, 622, 627, 652, 658, 663, 679, 736, 1492, 1506, 1515, 1522, 1525, 1542, 1543, 1573, 3396, 3398, 3398, 3398, 3399, 3400, 3400, 3401, 3479, 3480, 3480, 3483, 3485, 3486, 3487, 3489], "frequencies_at_zone_boundary_cm-1": {"q = (1/2, 0, 1/2)": [46, 46, 92, 92, 124, 124, 126, 126, 142, 142, 155, 155, 185, 185, 188, 188, 202, 202, 209, 209, 254, 254, 270, 270, 281, 281, 288, 288, 292, 292, 298, 298, 312, 312, 325, 325, 335, 335, 362, 362, 375, 375, 407, 407, 448, 448, 489, 489, 513, 513, 563, 563, 628, 628, 637, 637, 658, 658, 691, 691, 1509, 1509, 1516, 1516, 1537, 1537, 1555, 1555, 3397, 3397, 3398, 3398, 3399, 3399, 3400, 3400, 3480, 3480, 3483, 3483, 3485, 3485, 3487, 3487], "q = (0, 1/2, 1/2)": [46, 46, 97, 97, 120, 120, 130, 130, 150, 150, 150, 150, 163, 163, 181, 181, 206, 206, 217, 217, 247, 247, 276, 276, 285, 285, 287, 287, 298, 298, 306, 306, 314, 314, 335, 335, 335, 335, 356, 356, 361, 361, 435, 435, 472, 472, 479, 479, 508, 508, 568, 568, 586, 586, 655, 655, 667, 667, 668, 668, 1509, 1509, 1527, 1527, 1536, 1536, 1540, 1540, 3398, 3398, 3398, 3398, 3399, 3399, 3401, 3401, 3480, 3480, 3484, 3484, 3485, 3485, 3487, 3487], "q = (1/2, 1/2, 0)": [48, 48, 97, 97, 126, 126, 132, 132, 142, 142, 152, 152, 162, 162, 183, 183, 197, 197, 217, 217, 243, 243, 278, 278, 284, 284, 287, 287, 298, 298, 305, 305, 311, 311, 320, 320, 346, 346, 356, 356, 366, 366, 444, 444, 468, 468, 488, 488, 506, 506, 556, 556, 600, 600, 651, 651, 664, 664, 675, 675, 1507, 1507, 1515, 1515, 1536, 1536, 1550, 1550, 3397, 3397, 3399, 3399, 3399, 3399, 3401, 3401, 3480, 3480, 3482, 3482, 3486, 3486, 3488, 3488], "q = (0, 1/2, 0)": [64, 64, 87, 87, 113, 113, 119, 119, 144, 144, 164, 164, 167, 167, 190, 190, 199, 199, 218, 218, 264, 264, 272, 272, 282, 282, 285, 285, 290, 290, 306, 306, 318, 318, 329, 329, 354, 354, 356, 356, 377, 377, 422, 422, 461, 461, 494, 494, 502, 502, 558, 558, 603, 603, 646, 646, 667, 667, 702, 702, 1503, 1503, 1516, 1516, 1531, 1531, 1557, 1557, 3397, 3397, 3398, 3398, 3399, 3399, 3401, 3401, 3480, 3480, 3482, 3482, 3486, 3486, 3488, 3488], "q = (1/2, 0, 0)": [84, 84, 89, 92, 112, 124, 128, 137, 138, 140, 159, 162, 166, 177, 179, 183, 197, 201, 207, 208, 251, 270, 273, 277, 280, 284, 287, 288, 289, 293, 299, 306, 307, 309, 316, 320, 341, 341, 356, 359, 361, 413, 420, 435, 467, 474, 478, 494, 497, 526, 551, 557, 577, 633, 634, 641, 660, 679, 687, 696, 1499, 1500, 1520, 1525, 1527, 1544, 1550, 1555, 3396, 3398, 3398, 3398, 3399, 3400, 3401, 3401, 3479, 3480, 3481, 3483, 3485, 3486, 3487, 3489], "q = (0, 0, 1/2)": [87, 87, 98, 98, 113, 113, 127, 127, 140, 140, 158, 158, 175, 175, 184, 184, 192, 192, 213, 213, 266, 266, 276, 276, 282, 282, 288, 288, 294, 294, 303, 303, 314, 314, 322, 322, 331, 331, 361, 361, 386, 386, 424, 424, 462, 462, 494, 494, 502, 502, 557, 557, 611, 611, 640, 640, 658, 658, 694, 694, 1510, 1510, 1520, 1520, 1529, 1529, 1554, 1554, 3397, 3397, 3398, 3398, 3399, 3399, 3400, 3400, 3480, 3480, 3483, 3483, 3486, 3486, 3486, 3486], "q = (1/2, 1/2, 1/2)": [103, 103, 107, 107, 124, 124, 129, 129, 142, 142, 152, 152, 164, 164, 168, 168, 200, 200, 212, 212, 264, 264, 275, 275, 276, 276, 291, 291, 291, 291, 298, 298, 308, 308, 317, 317, 333, 333, 357, 357, 397, 397, 420, 420, 481, 481, 487, 487, 495, 495, 553, 553, 626, 626, 645, 645, 652, 652, 678, 678, 1512, 1512, 1517, 1517, 1541, 1541, 1543, 1543, 3397, 3397, 3398, 3398, 3399, 3399, 3400, 3400, 3480, 3480, 3482, 3482, 3486, 3486, 3486, 3486]}, "dispersion_cm-1": {"(ζ, 0, 0)": {"ζ = 0": [0, 0, 0, 57, 106, 129, 131, 134, 142, 144, 145, 176, 180, 186, 191, 193, 202, 203, 204, 245, 258, 266, 273, 282, 283, 285, 287, 290, 294, 297, 299, 299, 300, 319, 324, 327, 333, 335, 348, 362, 362, 403, 412, 427, 438, 457, 491, 493, 499, 534, 565, 566, 570, 622, 642, 658, 661, 663, 679, 736, 1495, 1507, 1515, 1522, 1525, 1542, 1543, 1573, 3397, 3397, 3397, 3398, 3399, 3400, 3400, 3401, 3479, 3480, 3481, 3483, 3485, 3486, 3487, 3489], "ζ = 1/4*": [47, 56, 70, 71, 111, 126, 127, 135, 142, 150, 151, 168, 173, 180, 185, 190, 192, 200, 214, 223, 255, 272, 273, 275, 282, 283, 284, 289, 289, 298, 301, 304, 310, 312, 315, 328, 338, 338, 344, 360, 364, 411, 417, 431, 445, 467, 491, 492, 497, 530, 558, 561, 576, 628, 635, 652, 660, 668, 679, 722, 1496, 1504, 1516, 1525, 1526, 1543, 1543, 1567, 3396, 3398, 3398, 3398, 3399, 3400, 3400, 3401, 3479, 3480, 3481, 3483, 3485, 3487, 3487, 3489], "ζ = 1/2": [84, 84, 89, 92, 112, 124, 128, 137, 138, 140, 159, 162, 166, 177, 179, 183, 197, 201, 207, 208, 251, 270, 273, 277, 280, 284, 287, 288, 289, 293, 299, 306, 307, 309, 316, 320, 341, 341, 356, 359, 361, 413, 420, 435, 467, 474, 478, 494, 497, 526, 551, 557, 577, 633, 634, 641, 660, 679, 687, 696, 1499, 1500, 1520, 1525, 1527, 1544, 1550, 1555, 3396, 3398, 3398, 3398, 3399, 3400, 3401, 3401, 3479, 3480, 3481, 3483, 3485, 3486, 3487, 3489]}, "(0, ζ, 0)": {"ζ = 0": [0, 0, 0, 57, 106, 129, 133, 134, 142, 142, 146, 176, 180, 185, 191, 194, 202, 203, 204, 245, 256, 266, 274, 282, 283, 285, 290, 293, 294, 299, 299, 300, 300, 318, 324, 327, 333, 335, 348, 362, 363, 403, 412, 438, 439, 456, 491, 495, 499, 534, 565, 565, 570, 627, 647, 652, 663, 668, 679, 736, 1492, 1506, 1515, 1522, 1525, 1542, 1543, 1573, 3397, 3397, 3398, 3398, 3399, 3400, 3400, 3401, 3479, 3480, 3481, 3483, 3485, 3486, 3487, 3489], "ζ = 1/4*": [29, 53, 63, 71, 101, 117, 124, 142, 143, 145, 159, 160, 179, 185, 187, 191, 195, 204, 204, 237, 262, 264, 272, 274, 278, 285, 288, 290, 292, 296, 302, 305, 309, 321, 323, 332, 336, 343, 358, 360, 364, 395, 414, 433, 443, 470, 482, 495, 499, 526, 557, 566, 580, 632, 633, 655, 658, 676, 679, 726, 1495, 1509, 1512, 1523, 1524, 1538, 1547, 1568, 3397, 3397, 3398, 3398, 3399, 3400, 3400, 3401, 3480, 3480, 3480, 3482, 3486, 3486, 3487, 3489], "ζ = 1/2": [64, 64, 87, 87, 113, 113, 119, 119, 144, 144, 164, 164, 167, 167, 190, 190, 199, 199, 218, 218, 264, 264, 272, 272, 282, 282, 285, 285, 290, 290, 306, 306, 318, 318, 329, 329, 354, 354, 356, 356, 377, 377, 422, 422, 461, 461, 494, 494, 502, 502, 558, 558, 603, 603, 646, 646, 667, 667, 702, 702, 1503, 1503, 1516, 1516, 1531, 1531, 1557, 1557, 3397, 3397, 3398, 3398, 3399, 3399, 3401, 3401, 3480, 3480, 3482, 3482, 3486, 3486, 3488, 3488]}, "(0, 0, ζ)": {"ζ = 0": [0, 0, 0, 57, 106, 129, 131, 134, 142, 144, 146, 176, 180, 185, 191, 193, 202, 203, 204, 245, 258, 266, 270, 283, 285, 285, 287, 290, 294, 295, 299, 299, 300, 319, 324, 327, 333, 335, 348, 362, 362, 398, 403, 438, 445, 458, 491, 493, 499, 534, 565, 566, 570, 622, 641, 658, 658, 663, 679, 736, 1494, 1507, 1515, 1522, 1525, 1542, 1543, 1573, 3397, 3397, 3397, 3398, 3399, 3400, 3400, 3401, 3480, 3480, 3481, 3483, 3485, 3486, 3487, 3489], "ζ = 1/4*": [47, 56, 72, 79, 108, 122, 129, 131, 142, 147, 159, 168, 174, 177, 185, 186, 188, 208, 213, 225, 263, 265, 270, 277, 282, 286, 287, 289, 290, 295, 300, 309, 310, 318, 318, 329, 330, 335, 343, 366, 367, 403, 412, 433, 444, 466, 491, 492, 501, 519, 556, 564, 590, 625, 642, 647, 655, 660, 681, 723, 1501, 1509, 1513, 1524, 1532, 1536, 1540, 1568, 3397, 3398, 3398, 3398, 3399, 3400, 3400, 3401, 3480, 3480, 3481, 3484, 3484, 3486, 3487, 3488], "ζ = 1/2": [87, 87, 98, 98, 113, 113, 127, 127, 140, 140, 158, 158, 175, 175, 184, 184, 192, 192, 213, 213, 266, 266, 276, 276, 282, 282, 288, 288, 294, 294, 303, 303, 314, 314, 322, 322, 331, 331, 361, 361, 386, 386, 424, 424, 462, 462, 494, 494, 502, 502, 557, 557, 611, 611, 640, 640, 658, 658, 694, 694, 1510, 1510, 1520, 1520, 1529, 1529, 1554, 1554, 3397, 3397, 3398, 3398, 3399, 3399, 3400, 3400, 3480, 3480, 3483, 3483, 3486, 3486, 3486, 3486]}}, "density_of_states": {"bin_width_cm-1": 200, "percent_of_modes": [20, 29, 13, 9, 0, 0, 0, 10, 0, 0, 0, 0, 0, 0, 0, 0, 7, 12]}, "mean_frequency_cm-1": 1037, "mean_frequency_by_element_cm-1": {"Ca": 202, "N": 427, "H": 1551}, "debye_temperature_of_the_mean_frequency_K": 1990, "widest_gap_cm-1": 1823, "branch_groups": [{"branches": 50, "range_cm-1": [0, 534], "kinetic_energy_percent": {"N": 44, "H": 32, "Ca": 24}}, {"branches": 10, "range_cm-1": [551, 736], "kinetic_energy_percent": {"H": 94}}, {"branches": 8, "range_cm-1": [1492, 1573], "kinetic_energy_percent": {"H": 92}}, {"branches": 8, "range_cm-1": [3396, 3401], "kinetic_energy_percent": {"H": 96}}, {"branches": 8, "range_cm-1": [3479, 3489], "kinetic_energy_percent": {"H": 92}}], "zero_point_energy_meV_per_atom": 192.9, "vibrational_free_energy_meV_per_atom": {"50 K": 193, "100 K": 192, "200 K": 185, "298 K": 173, "600 K": 108, "1000 K": -19}, "vibrational_entropy_J_per_K_mol_atoms": {"50 K": 0.9, "100 K": 3.4, "200 K": 9.4, "298 K": 14.5, "600 K": 25.7, "1000 K": 35.3}, "isochoric_heat_capacity_J_per_K_mol_atoms": {"50 K": 2.0, "100 K": 5.9, "200 K": 11.4, "298 K": 14.2, "600 K": 17.7, "1000 K": 19.8}, "isochoric_specific_heat_at_298_K_J_per_g_K": 1.38, "mean_on_site_force_constant_N_per_m": {"Ca": 124, "N": 514, "H": 249}, "rms_displacement_along_one_axis_at_298_K_Å": null, "rms_displacement_along_one_axis_at_0_K_Å": null, "rms_displacement_by_axis_at_298_K_Å": null}, "ground_state": {"method": "r²SCAN", "program": "dft", "energy_above_hull_meV_per_atom": 0, "magnetic_order": "none"}, "notes_on_the_results": {"notes": ["The optical frequencies at Γ are without the shift of the longitudinal modes, which takes none above the highest.", "The zone's boundary is listed only where a wave doubles the cell. The softest mode there has 60% of its kinetic energy on Ca, 27% on N and 13% on H. H moves furthest.", "A mode at Γ or on the zone's boundary is too soft, beside the calculation's noise, to be sure of its frequency or that it's real, so the displacements are unsettled and may be far off, and the sums at 50 to 200 K are less sure than the rest."]}, "run_times": {"this_property": ["r²SCAN single point (28 atoms, 64 k-points): 16 s on 4 vCPUs (Intel Xeon).", "r²SCAN single point, 189 runs: from 5 s (28 atoms, 64 k-points) to 19 s (56 atoms, 32 k-points) on 16 vCPUs (AMD EPYC), summing to 40 min.", "r²SCAN DFPT permittivity and Born charges with their ground state (28 atoms, 40 k-points, further k-points of its own for the field's response): 18 s on 16 vCPUs (AMD EPYC).", "phonopy, phonon spectrum and thermal properties from given force constants (28 atoms): 26 s on 4 vCPUs (Intel Xeon).", "phonopy, phonon density of states from given force constants (28 atoms): 8 s on 4 vCPUs (Intel Xeon).", "phonopy, phonon dispersion from given force constants (28 atoms): 2 s on 4 vCPUs (Intel Xeon).", "Together these used 11 vCPU-hours."]}}